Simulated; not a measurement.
{"formula": "C16H12N2S2", "space_group": "P2_1/m", "property": "refractive index and optical absorption", "method": {"name": "r²SCAN+rVV10 by independent particles, moved to HSE06's gap, without excitons, local fields, phonons or spin–orbit coupling", "program": "dft", "known_error": "In our tests on three crystals of molecules or rare-gas atoms the refractive index was 6 to 9% too high, partly because their relaxed cells are denser than the measured ones."}, "notes": ["Local fields, which are strong in a molecule or a molecular ion, would lower the index most along its bonds, and can halve the birefringence.", "The onsets rest on HSE06's gap, which is too narrow in such crystals, and leave out excitons, which lower a real edge and so take back much of that error, or reverse it. In our two tests, that gap lay 0.3 and 0.4 eV above the measured edge of absorption.", "Coordinates of k are in the reciprocal axes of the conventional cell."], "caution": "The crystal's structure or ground state is in some doubt; see the notes after the results.", "structure": {"cell": {"a": 5.174, "b": 18.167, "c": 7.015, "beta": 110.22}, "sites": [["C", "2e", -0.003, 0.25, 0.2292], ["C", "2e", 0.8648, 0.25, 0.372], ["C", "4f", 0.0115, 0.1183, 0.215], ["C", "4f", 0.0721, 0.1856, 0.1485], ["C", "4f", 0.1201, 0.6172, 0.6386], ["C", "4f", 0.1938, 0.6805, 0.5613], ["C", "4f", 0.2059, 0.2113, 0.0085], ["C", "4f", 0.3345, 0.1758, 0.8879], ["C", "4f", 0.4668, 0.5625, 0.2819], ["H", "4f", 0.0597, 0.0666, 0.1577], ["H", "4f", 0.1621, 0.5641, 0.5847], ["H", "4f", 0.2954, 0.6786, 0.4493], ["H", "4f", 0.2617, 0.5865, 0.2193], ["H", "4f", 0.4251, 0.0848, 0.5673], ["H", "4f", 0.4514, 0.5028, 0.2877], ["N", "4f", 0.4558, 0.2133, 0.7781], ["S", "4f", 0.34, 0.0796, 0.8824]], "relaxed_in": "r²SCAN+rVV10", "starting_structure": "a measured one from the Crystallography Open Database"}, "values": {"refractive_index_at_long_wavelengths": 2.07, "electronic_permittivity": 4.29, "refractive_index_at_589_nm": 2.27, "refractive_index_at_589_nm_by_polarisation": {"at 48° from a": 1.7, "along b": 2.42, "at 28° from c": 2.59}, "birefringence_at_long_wavelengths": 0.622, "birefringence_at_589_nm": 0.884, "abbe_number": null, "onset_of_direct_absorption_at_1_per_μm_eV": 2.46, "onset_above_band_gap_eV": 0.0, "onset_of_direct_absorption_at_10_per_μm_eV": 2.61, "direct_absorption_at_589_nm_per_μm": 0, "efficiency_of_an_ideal_solar_cell_0.5_μm_thick_by_direct_absorption_percent": 13.2}, "ground_state": {"method": "r²SCAN+rVV10", "program": "dft", "energy_above_hull_meV_per_atom": 219, "magnetic_order": "none"}, "notes_on_the_results": {"notes": ["Every transition is moved up by 0.61 eV, which makes the least direct gap 2.46 eV, as in HSE06. That is also its band gap.", "The transition across r²SCAN+rVV10's least direct gap, at the zone-boundary point k = (0.5, 0, 0), is weak: its Kane energy 2|p|²/m is 0.59 eV, as a mean over polarisations. That is summed over the 2 transitions within about 0.03 eV of the lowest. The first transition at that point whose mean Kane energy is 1 eV or more lies 1.55 eV higher.", "Some polarisation reaches 1 per μm at 2.46 eV, and at 3.08 eV all of them do, a spread of 0.62 eV. The first polarisation lies at 20° from c and the last along b, 90° apart.", "Up to 9 eV, the mean ε₂, smoothed by 0.1 eV, has 6 peaks, of which the lowest in energy and the most prominent are 2.1 at 2.8 eV, 4.6 at 4.1 eV, 5.5 at 4.7 eV and 5.2 at 5.3 eV.", "The mean index rises by 0.3970 from 656 to 486 nm, for an Abbe number of 3.2, which doesn't count, since the crystal absorbs at or near those wavelengths.", "Sunlight (AM1.5G) offers 6.7 mA/cm² above the band gap of 2.46 eV, of which a film 500 nm thick on a mirror, with no reflection at its front, absorbs 6.6. With only the radiative loss of a perfect absorber with that gap, a film's efficiency would be 13.2%.", "The remaining notes are on the crystal's structure and ground state.", "In our tests on crystals of molecules, so narrow a gap in r²SCAN+rVV10 was typically 25 to 40% narrower than HSE06's, which may itself be too narrow."]}, "run_times": {"this_property": ["HSE06 single point with band energies (64 atoms, 20 k-points, bands at 6 k-points): 31 s on 32 vCPUs (Intel Xeon).", "r²SCAN+rVV10 single point with independent-particle optics (64 atoms, 30 k-points, 250 bands, k·p interpolation between the k-points): 63 s on 16 vCPUs (AMD EPYC).", "r²SCAN+rVV10 single point with independent-particle optics (64 atoms, 30 k-points, 1 k-point for the optics, 83 empty bands): 19 s on 16 vCPUs (AMD EPYC).", "Together these used 38 vCPU-minutes."]}}